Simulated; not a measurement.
{"formula": "Re2P", "space_group": "Pnma", "property": "relaxed structure and ground state", "method": {"name": "PBE", "program": "dft", "in_general": "The crystal is relaxed with density functional theory in a plane-wave PAW code, using PBE, a GGA functional, with spin. DFT starts from a learned potential's guess (PET-MAD or PET-OMat) where that lies near the starting structure, and from the starting structure too where the guess goes far. A few collinear magnetic orders are tried wherever a moment survives, and the relaxation keeps the starting symmetry unless such an order lowers it. All this is at 0 K, for perfectly ordered crystals, without zero-point energy, spin–orbit coupling, a Hubbard U or long-range dispersion forces."}, "structure": {"cell": {"a": 5.566, "b": 2.956, "c": 10.108}, "sites": [["Re", "4c", 0.1467, 0.25, 0.2132], ["Re", "4c", 0.174, 0.25, 0.9353], ["P", "4c", 0.0973, 0.25, 0.6019]], "relaxed_in": "PBE", "starting_structure": "a measured one from the Crystallography Open Database", "before_relaxation": {"space_group": "Pnma", "cell": {"a": 5.54, "b": 2.939, "c": 10.04}, "sites": [["Re", "4c", 0.148, 0.25, 0.215], ["Re", "4c", 0.1705, 0.25, 0.9345], ["P", "4c", 0.105, 0.25, 0.61]]}}, "values": {"volume_Å3_per_atom": 13.86, "density_g_per_cm3": 16.11, "formation_energy_eV_per_atom": -0.3, "band_gap_eV": 0.0, "magnetic_order": "none"}, "measured": ["Measured at an unlisted temperature: a = 5.540 Å, b = 2.939 Å and c = 10.040 Å (Wyckoff, Crystal Structures, volume 1, 1963; COD 9009204). The relaxed volume is 1.7% larger. In the measured cell, the relaxed fractional coordinates put every atom within 0.10 Å of its measured place."], "notes_on_the_results": {"notes": ["Relaxed Re₂P: space group Pnma, 12 atoms in the primitive cell, 13.86 Å³ per atom, 16.11 g/cm³", "Neighbours: Re1 has 4 P (2 at 2.34 and 2 at 2.74 Å, the nearest two 78° apart) and 9 Re at 2.76 to 2.96 Å. Re2 has 3 P (1 at 2.39 and 2 at 2.58 Å) and 9 Re at 2.76 to 2.96 Å [1 more P at 3.23 Å]. P has 7 Re at 2.34 to 2.74 Å and 2 P at 2.76 Å.", "Formation energy: −0.300 eV per atom, from hcp Re (space group P6_3/mmc) and black P (space group Cmce; measured enthalpies usually start from red P or else from white P, which lies higher).", "Magnetism: no moments. No lower state came from starting with parallel spins.", "Band gap (PBE): none, so it is a metal. The density of states at the Fermi level, averaged over about 0.1 eV, is 0.46 per eV per atom."]}, "run_times": {"this_calculation": ["PBE single point, 5 runs (12 atoms): from 6 s (210 k-points, light settings) to 13 s (546 k-points) on 4 vCPUs (AMD EPYC), summing to 44 s.", "PBE relaxation (12 atoms, 240 k-points, 8 steps): 14 s on 16 vCPUs (AMD EPYC).", "PBE single point with band energies (12 atoms, 270 k-points, bands at 252 k-points): 13 s on 16 vCPUs (AMD EPYC).", "Together these used 10 vCPU-minutes."]}}